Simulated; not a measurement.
{"formula": "Ca3ZrSi2O9", "space_group": "P2_1/c", "property": "relaxed structure and ground state", "method": {"name": "r²SCAN", "program": "dft", "in_general": "The crystal is relaxed with density functional theory in a plane-wave PAW code, using r²SCAN, a meta-GGA functional, with spin. DFT starts from a learned potential's guess (PET-MAD or PET-OMat) where that lies near the starting structure, and from the starting structure too where the guess goes far. A few collinear magnetic orders are tried wherever a moment survives, and the relaxation keeps the starting symmetry unless such an order lowers it. All this is at 0 K, for perfectly ordered crystals, without zero-point energy, spin–orbit coupling, a Hubbard U or long-range dispersion forces."}, "values": {"volume_Å3_per_atom": 13.04, "density_g_per_cm3": 3.49, "formation_energy_eV_per_atom": -3.401, "cohesive_energy_eV_per_atom": 6.52, "band_gap_eV": 5.22, "least_direct_gap_eV": 5.28, "magnetic_order": "none"}, "structure": {"cell": {"a": 7.374, "b": 10.181, "c": 10.425, "beta": 91.09}, "sites": [["Ca", "4e", 0.1183, 0.1721, 0.0883], ["Ca", "4e", 0.3646, 0.0788, 0.3871], ["Ca", "4e", 0.3732, 0.6955, 0.4003], ["Zr", "4e", 0.1228, 0.5643, 0.1149], ["Si", "4e", 0.1674, 0.6234, 0.6833], ["Si", "4e", 0.4017, 0.1352, 0.809], ["O", "4e", 0.0856, 0.0047, 0.2532], ["O", "4e", 0.095, 0.111, 0.511], ["O", "4e", 0.1063, 0.7363, 0.2436], ["O", "4e", 0.1418, 0.6191, 0.5308], ["O", "4e", 0.3061, 0.5002, 0.2631], ["O", "4e", 0.3425, 0.6083, 0.0154], ["O", "4e", 0.3557, 0.235, 0.2246], ["O", "4e", 0.3792, 0.1679, 0.9585], ["O", "4e", 0.3834, 0.6063, 0.7265]], "relaxed_in": "r²SCAN", "starting_structure": "a measured one from the Crystallography Open Database", "before_relaxation": {"space_group": "P2_1/c", "cell": {"a": 7.36, "b": 10.177, "c": 10.451, "beta": 90.87}, "sites": [["Ca", "4e", 0.1198, 0.1744, 0.0884], ["Ca", "4e", 0.3699, 0.0807, 0.3845], ["Ca", "4e", 0.3753, 0.693, 0.4006], ["Zr", "4e", 0.1245, 0.5629, 0.1148], ["Si", "4e", 0.166, 0.624, 0.6811], ["Si", "4e", 0.4, 0.135, 0.8074], ["O", "4e", 0.0825, 0.0033, 0.2541], ["O", "4e", 0.0976, 0.1113, 0.5056], ["O", "4e", 0.1069, 0.7366, 0.2432], ["O", "4e", 0.1391, 0.6206, 0.531], ["O", "4e", 0.3119, 0.501, 0.2603], ["O", "4e", 0.3404, 0.609, 0.0117], ["O", "4e", 0.3557, 0.2356, 0.2253], ["O", "4e", 0.3791, 0.1636, 0.9566], ["O", "4e", 0.3824, 0.6058, 0.7243]]}}, "measured": ["Measured at an unlisted temperature: a = 7.360 Å, b = 10.177 Å, c = 10.451 Å and β = 90.87° (Journal of Solid State Chemistry, 1995; COD 9012205). The relaxed volume is the same. In the measured cell, the relaxed fractional coordinates put every atom within 0.06 Å of its measured place."], "notes_on_the_results": {"notes": ["Relaxed Ca₃ZrSi₂O₉: space group P2_1/c, 60 atoms in the primitive cell, 13.04 Å³ per atom, 3.49 g/cm³", "Neighbours: Ca1 has 7 O (6 at 2.32 to 2.52 and 1 at 3.03 Å). Ca2 has 8 O (7 at 2.32 to 2.69 and 1 at 3.02 Å) and 1 Si at 3.04 Å. Ca3 has 7 O at 2.34 to 2.71 Å. Zr has 6 O at 1.99 to 2.21 Å [ZrO₆ octahedron, uneven bonds, angles 78 to 104°]. Si1 and Si2 have 4 O at 1.60 to 1.66 Å [SiO₄ tetrahedron, angles 99 to 117°]. O1 and O3 have 1 Si at 1.62 to 1.63 Å, 1 Zr at 2.17 to 2.21 Å (Si–O–Zr 116 to 142°) and 2 Ca at 2.44 to 2.58 Å. O2 has 2 Zr at 2.10 and 2.11 Å (101° apart) and 2 Ca at 2.36 and 2.41 Å. O4 has 1 Si at 1.60 Å and 3 Ca (1 at 2.33, 1 at 2.34 and 1 at 3.03 Å). O5 has 1 Si at 1.62 Å, 1 Zr at 2.14 Å (Si–O–Zr 138°) and 2 Ca at 2.49 and 3.02 Å. O6 has 1 Zr at 1.99 Å and 3 Ca (2 at 2.34 and 1 at 2.39 Å). O7 has 1 Si at 1.62 Å and 3 Ca (2 at 2.32 and 1 at 2.44 Å). O8 has 1 Si at 1.61 Å and 3 Ca (1 at 2.34, 1 at 2.37 and 1 at 2.69 Å). O9 has 2 Si at 1.66 Å (147° apart) and 2 Ca at 2.53 and 2.71 Å. The shortest Si–Si distance is 3.18 Å, Zr–Zr 3.25 Å, Zr–Si 3.27 Å, Ca–Zr 3.33 Å and Ca–Ca 3.45 Å.", "Formation energy: −3.401 eV per atom, from fcc Ca (space group Fm-3m), ω-Zr (space group P6/mmm, lower in r²SCAN than its usual form), Si (space group Fd-3m) and O₂ molecules.", "Magnetism: no moments survive from a start with parallel spins.", "Band gap (r²SCAN): 5.22 eV, indirect, from a point near k = (0.5, 0.26, 0) to Γ. The least direct gap is 5.28 eV, at a point near k = (0.5, 0.33, 0). Here k is in the reciprocal axes of the conventional cell."]}, "run_times": {"this_calculation": ["The learned potential PET-MAD, first guess at the structure, which DFT may not use (60 atoms): 19 s on 4 vCPUs (AMD EPYC).", "r²SCAN single point, 2 runs (60 atoms): 29 s (12 k-points, spin-polarised) and 46 s (54 k-points) on 16 vCPUs.", "r²SCAN relaxation (60 atoms, 12 k-points, 6 steps): 25 s on 16 vCPUs (AMD EPYC).", "r²SCAN single point with band energies, 2 runs (60 atoms, 12 k-points): 14 s (bands at 15 k-points) and 47 s (bands at 60 k-points) on 16 vCPUs (AMD EPYC).", "Together these used 44 vCPU-minutes."]}}